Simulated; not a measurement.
{"formula": "YbBiBr6", "space_group": "R3", "property": "magnetic ground state among collinear orders", "method": {"name": "r²SCAN+rVV10", "program": "dft", "known_error": "On compounds of Ce, Yb and the actinides in our tests, it told rightly whether a magnet has a net moment or is an antiferromagnet in 29 of 41, and gave moments to 30 of 43 that have no magnetic order. Its competing phases and elements may have used any of our builds. Put on one zero, their energies agreed within 0.13 meV per atom in nine of ten, but about one magnetic run in fifty ended in another state."}, "notes": ["The moments are spins alone, and a site's is that within a sphere whose radius is about 0.4 of its atom's shortest bond.", "The values with spin–orbit coupling rest on a further run, with no atom moved and the spins started along c. All the others leave it out.", "r²SCAN binds trivalent Yb too weakly, by about 0.6 eV for each Yb atom beyond its usual error, and divalent YbCl₂ by 0.4, in our tests against measurement. It also puts Yb's filled 4f levels too high, which narrows the gap of a compound of divalent Yb or closes it.", "Beside the open 4f shell of trivalent Ce, Eu or Yb, the gap in r²SCAN+rVV10 usually opens at the 4f levels, and was 4 to 8 times too narrow in our tests on five oxides."], "caution": "Some of these results are doubtful; see the notes after them.", "structure": {"cell": {"a": 7.085, "c": 18.667}, "sites": [["Yb", "3a", 0, 0, 0], ["Bi", "3a", 0, 0, 0.3325], ["Br", "9b", 0.0091, 0.3481, 0.7513], ["Br", "9b", 0.0126, 0.6668, 0.5822]], "relaxed_in": "r²SCAN+rVV10", "starting_structure": "a guess, made by putting other elements into another crystal's structure, and relaxing or resizing it with learned potentials"}, "values": {"magnetic_order": "antiferromagnetic", "kind_of_order_is_decided_in_this_method": true, "net_moment_μB_per_formula_unit": 0.0, "site_moments_μB": {"Yb": [0.79, -0.79]}, "with_spin_orbit": {"sizes_of_spin_moments_μB": {"Yb": 0.72}}, "without_it_on_the_same_k_points": {"sizes_of_spin_moments_μB": {"Yb": 0.79}}, "list_of_orders_from_another_structure_or_filling": [{"order": "the ground state's order (spins opposed in 2/3 of the Yb–Yb pairs at 7.08 Å and 2/3 at 7.45 Å)", "energy_meV_per_magnetic_atom": -182}, {"order": "spins opposed in 2/3 of the Yb–Yb pairs at 7.08 Å and 1/3 at 7.45 Å", "energy_meV_per_magnetic_atom": -181}, {"order": "parallel spins", "energy_meV_per_magnetic_atom": 0}, {"order": "spins opposed in none of the Yb–Yb pairs at 7.08 Å and all at 7.45 Å", "energy_meV_per_magnetic_atom": 3.0}]}, "ground_state": {"method": "r²SCAN+rVV10", "program": "dft", "energy_above_hull_meV_per_atom": 1}, "notes_on_the_results": {"notes": ["By their coarse meshes of k-points, the list's energies can be several meV off.", "Spins are opposed in 2/3 of the Yb–Yb pairs at 7.09 Å and in 2/3 at 7.45 Å. The spins form alternating (012) layers, 5.1 Å apart. With its spins parallel, the net moment is 1.00 μB per formula unit, which counts the spin outside the spheres too.", "This is the lowest state found from seven collinear starts. The list's distances and energies, per Yb, are from rougher runs with fewer k-points, on the structure to which parallel spins first relaxed. With the two compared states relaxed and with the full k-points, this state lies 1.6 meV per Yb below parallel spins. The list leaves out the state without moments, which lies at +234.", "Parallel spins gain 167 meV per Yb in another structure, to which an opposed order led, and the comparison allows for that. Much of that gain may come from another filling of the f orbitals, and not from the atoms' moves.", "The list is from before parallel spins gained 167 meV per Yb, so its differences hold much of that gain, and aren't couplings of the spins."]}}